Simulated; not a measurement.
{"formula": "SrY3In4", "space_group": "P4/mmm", "property": "relaxed structure and formation energy", "method": {"name": "r²SCAN", "program": "dft", "known_error": "On alloys and other crystals with few anions or none in our tests, it missed measured formation enthalpies by 0.05 eV per atom and volumes by 1.5% on average. Its competing phases and elements may have used any of our builds. Put on one zero, their energies agreed within 0.13 meV per atom in nine of ten, but about one magnetic run in fifty ended in another state."}, "notes": ["A learned potential took the relaxation's first steps, and DFT finished it. No distortion of lower symmetry was looked for, except any that an order of spins or orbitals brings, so the crystal may be unstable against one.", "The hull is built from a list of measured and predicted phases of these elements, in the same method. Most of those were relaxed by a learned potential and then loosely by DFT, which in a few left the potential's cell as it was.", "In our tests the cohesive energies of 22 transition metals missed by 0.4 eV per atom on average, and a compound carries its elements' errors in proportion.", "The states at the Fermi level are averaged over about 0.1 eV.", "A label such as Y1 counts that element's sites, in the structure's order.", "The formation energy is relative to fcc Sr (ferromagnetic in r²SCAN, unlike the real metal; the moments lower that metal by about 8 meV per Sr atom), hcp Y (ferromagnetic in r²SCAN, unlike the real metal; the moments lower that metal by about 40 meV per Y atom) and tetragonal In.", "Our list of phases has no other structure of this formula, so none was compared."], "values": {"formation_energy_eV_per_atom": -0.559, "energy_above_hull_meV_per_atom": 48, "cohesive_energy_eV_per_atom": 3.53, "band_gap_eV": 0.0, "states_at_fermi_level_per_eV_per_atom": 0.51, "unenhanced_sommerfeld_coefficient_mJ_per_K2_per_mol_of_atoms": 1.19, "density_g_per_cm3": 6.06, "volume_Å3_per_atom": 27.88, "magnetic_order": "none", "dimensions_of_bonding": 3, "is_polar": false, "nearest_neighbours_Å": {"Y–In": 3.26, "Sr–In": 3.36}, "neighbours": {"Sr": "8 In at 3.36 Å and 6 Y (4 at 3.82 and 2 at 3.83 Å)", "Y1": "8 In at 3.26 Å, 4 Y at 3.82 Å and 2 Sr at 3.83 Å", "Y2": "8 In at 3.36 Å, 4 Sr at 3.82 Å and 2 Y at 3.83 Å", "Y3": "8 In at 3.26 Å and 6 Y (4 at 3.82 and 2 at 3.83 Å)", "In": "6 Y (4 at 3.26 and 2 at 3.36 Å), 2 Sr at 3.36 Å and 1 In at 3.66 Å"}, "lowest_mixture_of_other_formulas": [{"formula": "YIn", "space_group": "Cmcm", "share_of_atoms": 0.75, "formation_energy_eV_per_atom": -0.621, "structure_is_by_analogy": true}, {"formula": "SrIn", "space_group": "Fdd2", "share_of_atoms": 0.25, "formation_energy_eV_per_atom": -0.564, "structure_is_from": "the Materials Project"}], "energy_above_that_mixture_meV_per_atom": 48}, "structure": {"cell": {"a": 5.398, "c": 7.654}, "sites": [["Sr", "1a", 0, 0, 0], ["Y", "1b", 0, 0, 0.5], ["Y", "1c", 0.5, 0.5, 0], ["Y", "1d", 0.5, 0.5, 0.5], ["In", "4i", 0, 0.5, 0.2607]], "relaxed_in": "r²SCAN", "before_relaxation": {"source": "a calculated one from the Alexandria database", "space_group": "P4/mmm", "cell": {"a": 5.436, "c": 7.617}, "sites": [["Sr", "1a", 0, 0, 0], ["Y", "1b", 0, 0, 0.5], ["Y", "1c", 0.5, 0.5, 0], ["Y", "1d", 0.5, 0.5, 0.5], ["In", "4i", 0, 0.5, 0.2605]]}}, "notes_on_the_results": {"notes": ["The YIn in the mixture lies 17 meV per atom below a measured form, which is in space group Pm-3m (COD 1539397).", "No lower state came from starting with parallel or opposed spins."]}, "run_times": {"relaxation_and_ground_state": ["The learned potential PET-MAD, first guess at the structure, which DFT may not use (8 atoms): 12 s on 4 vCPUs (AMD EPYC).", "r²SCAN single point, 9 runs (8 atoms): from 6 s (192 k-points, light settings) to 13 s (150 k-points, spin-polarised, light settings) on 4 vCPUs, summing to 89 s.", "r²SCAN single point, 3 runs (16 atoms, spin-polarised, light settings): from 8 s (100 k-points) to 29 s (96 k-points) on 16 vCPUs (AMD EPYC), summing to 49 s.", "r²SCAN relaxation (8 atoms, 245 k-points, 5 steps): 8 s on 16 vCPUs (AMD EPYC).", "r²SCAN single point with band energies (8 atoms, 192 k-points, bands at 100 k-points): 14 s on 4 vCPUs (AMD EPYC).", "Together these used 23 vCPU-minutes."]}}